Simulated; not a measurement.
{"material": "amorphous SiO₂/largely crystalline HfO₂ with an oxide layer of Gd", "family": "dipole layers between amorphous silica and largely crystalline hafnia", "design": {"dopant": "Gd", "codopant": null, "share": 50}, "added_cations_1e14_per_cm2": {"Gd": 7.26}, "method": "Learned potentials made this structure. NEP89 quenched the two films, and PET-MAD relaxed them, and then, with every mass set to 25 u, melted the middle of the stack at 5000 K, held it at 3200 K for 4.5 ps, cooled it to 1400 K in 9 ps and then to 100 K, and relaxed it. r²SCAN in VASP at 420 eV (PAW, Γ point, dipole correction) then relaxed it for up to 12 steps, towards 0.12 eV/Å. Atoms tagged 0 stayed where the potentials put them, and those tagged 2 moved as one body. A threshold shift is the vacuum step of a blank, which is the same stack with a layer of HfO₂, less this stack's. The learned potential is poor for open 4f shells, so it melted Y in place of Gd, and only the DFT relaxation tells the two apart. There Gd is trivalent, with its 4f electrons held in the core, so their levels are left out of the gap. Our DFT code has no PAW file of Eu, Gd or Yb with 4f in the core, so VASP calculated these cells. The undoped ones are our DFT code's.", "check_against_measurements": "This method missed its check: for six elements, differences between mean shifts were 0.32 V off, where 0.25 was allowed and predicting no change gives 0.44. That supports a large change's direction, and not its size. The other quantities are unchecked. Measured with Gd alone, in other stacks: about −0.35 V from a cap of unknown dose, though +0.11 V without the gate's silicon overlayer (Caraveo-Frescas et al., Applied Physics Letters, 2012).", "limits": "There is no silicon channel, gate metal or fixed charge, and the layer was put at the interface by hand. The potentials have no explicit long-range electrostatics. PET-MAD's energies favour large dipoles more than r²SCAN's do, so it probably exaggerates differences between layers. The slab's free faces can set its gap. The melt's height is fixed by an assumed volume for each oxide, which the added thickness mostly repeats.", "note": "This is one small glass. Its step scatters from glass to glass by 0.6 to 1.2 V, depending on the layer, so only the mean of many is a prediction. A state's shares are of its weight inside VASP's PAW spheres, and another division would give other shares.", "zero_of_the_shifts": "The blank only adds HfO₂ to HfO₂, which should shift nothing, yet its vacuum step lies 0.26 ± 0.05 V from that of the stack with no layer, for an unknown cause. So the zero of these shifts is unsure by about that much, and those from the blank were mostly more negative than the measured ones.", "threshold_shift_of_all_cells_V": {"mean": -0.396, "standard_error": 0.07, "cells": 127, "mean_from_the_stack_with_no_layer": -0.132}, "r2SCAN": {"vacuum_step_hafnia_less_silica_eV": -1.921, "slab_gap_eV": 3.86, "highest_filled_state_shares": {"Si": 0.0, "O": 0.91, "Hf": 0.05, "Gd": 0.04}, "lowest_empty_state_shares": {"Si": 0.0, "O": 0.15, "Hf": 0.85, "Gd": 0.0}, "threshold_shift_V": 0.004, "largest_force_left_eV_per_angstrom": 0.259, "dopants": {"Gd": {"effective_coordination_number": 5.56, "oxygen_bond_angstrom": 2.31, "share_of_its_oxygens_on_Si": 0.4, "share_of_its_oxygens_on_Hf": 0.57}}, "Si_O_Si_bridges": 43, "oxygens_on_one_Si": 10, "O_O_bonds": 0}, "structure_from_the_learned_potentials": {"cell_angstrom": [10.5, 10.5, 29.0], "elements": "Si Si O O Si O Si O O O O O Si O O O Si O O O O Si O O Si O O O O O Si O O O O O O Si O O Si O O O Si O O O O O O Si O Si O O O Si O Si Si O Si Si Si Si Si O Si O Si O O O O Hf O Hf O O Hf O O Hf Hf Hf O Hf Hf O Hf O O O O O O O O Hf Hf O O O Hf Hf O Hf O O O O O Hf O O Hf Hf O O O Hf O O O O O Hf O O O Hf Hf O O O O Hf Hf Hf O O O O Gd O O Gd Gd O O O O Gd Gd O O O Gd Gd O Gd O O", "tags": "11101100101010010100111100111001100011101110011100100000011110100000011022212222111112112111122221212221221222112112221111211121112221221121212111111111111111111111", "positions_angstrom": [[9.555, 8.47, 11.353], [9.417, 3.608, 11.367], [9.579, 7.653, 9.952], [8.092, 8.083, 7.686], [0.139, 2.51, 8.962], [6.474, 7.804, 13.513], [3.524, 4.917, 7.711], [3.116, 3.634, 6.767], [2.592, 9.285, 10.693], [4.098, 6.416, 5.219], [6.004, 1.89, 12.016], [0.769, 2.7, 5.79], [2.024, 9.385, 12.214], [2.774, 8.664, 6.189], [2.64, 6.227, 7.352], [7.721, 1.364, 9.554], [5.498, 5.743, 5.852], [0.037, 3.604, 10.163], [1.29, 6.825, 5.264], [4.812, 10.078, 5.783], [4.272, 7.647, 9.621], [4.181, 6.043, 10.212], [3.335, 7.374, 16.222], [3.525, 1.766, 11.257], [6.309, 0.128, 5.977], [5.06, 5.32, 7.358], [5.965, 8.224, 16.021], [3.525, 5.941, 11.666], [3.317, 4.949, 9.304], [6.863, 2.955, 7.421], [2.055, 2.389, 6.746], [5.302, 2.066, 9.361], [8.033, 9.534, 14.83], [10.346, 6.828, 7.605], [1.585, 2.335, 8.304], [8.13, 5.674, 8.699], [1.778, 0.428, 12.642], [8.92, 0.921, 10.525], [5.012, 10.221, 10.454], [6.619, 6.899, 5.795], [2.778, 1.716, 12.696], [10.236, 1.058, 9.57], [7.234, 6.776, 11.034], [3.594, 10.123, 8.218], [2.75, 7.057, 5.958], [7.997, 4.212, 10.804], [5.639, 5.273, 9.999], [8.838, 9.912, 11.128], [6.418, 1.572, 5.218], [9.166, 7.465, 5.364], [9.088, 2.035, 11.71], [3.431, 10.082, 6.612], [10.021, 4.987, 5.853], [7.791, 7.989, 6.078], [2.642, 0.963, 6.248], [6.151, 4.342, 5.244], [6.517, 0.387, 7.562], [7.392, 6.791, 12.639], [0.488, 8.721, 12.127], [3.893, 9.281, 9.693], [5.042, 1.36, 10.832], [9.66, 3.036, 7.773], [7.228, 5.439, 10.082], [9.029, 7.041, 8.525], [10.364, 6.546, 5.994], [6.956, 3.012, 5.788], [6.589, 1.735, 8.448], [8.534, 3.008, 5.391], [9.867, 3.431, 6.199], [1.868, 2.986, 12.95], [7.181, 8.159, 14.976], [7.341, 9.453, 5.525], [5.911, 7.417, 23.776], [8.303, 9.166, 21.768], [3.104, 0.416, 23.723], [5.285, 3.866, 17.951], [5.582, 2.167, 21.965], [9.72, 0.413, 22.254], [5.91, 0.417, 23.776], [3.054, 9.168, 21.766], [0.207, 7.371, 18.339], [1.849, 0.242, 19.236], [9.154, 3.88, 19.922], [2.738, 2.173, 19.589], [0.101, 3.907, 18.106], [7.055, 9.166, 23.353], [4.247, 7.337, 20.065], [8.309, 2.001, 19.584], [4.469, 7.417, 22.249], [9.534, 7.398, 20.164], [3.135, 9.194, 19.685], [9.498, 0.482, 20.229], [2.46, 0.213, 16.302], [5.582, 5.666, 21.964], [3.053, 2.168, 21.767], [0.662, 0.413, 23.779], [3.053, 5.67, 21.767], [2.763, 4.634, 14.92], [8.352, 3.918, 23.728], [8.082, 5.878, 19.604], [1.807, 5.664, 23.354], [5.911, 3.918, 23.778], [0.332, 9.165, 21.966], [9.373, 2.045, 17.849], [7.056, 5.666, 23.354], [1.806, 2.164, 23.354], [6.619, 5.293, 18.405], [7.056, 2.166, 23.354], [0.661, 3.915, 23.782], [3.102, 3.916, 23.722], [0.112, 4.347, 16.183], [4.016, 2.141, 17.995], [8.303, 2.168, 21.77], [1.859, 6.064, 15.95], [1.806, 7.632, 19.512], [3.103, 7.417, 23.725], [9.719, 7.414, 22.254], [4.47, 3.918, 22.25], [4.427, 9.332, 18.125], [4.25, 0.506, 20.15], [4.15, 3.88, 20.045], [2.842, 5.593, 19.612], [0.331, 5.664, 21.967], [9.416, 5.77, 18.167], [0.674, 6.353, 14.295], [7.206, 7.714, 19.154], [0.33, 2.165, 21.969], [5.47, 0.62, 18.249], [1.56, 3.864, 19.748], [3.872, 1.65, 13.951], [0.663, 7.414, 23.779], [1.808, 9.163, 23.353], [9.719, 3.914, 22.255], [0.635, 7.783, 16.468], [8.352, 7.417, 23.728], [8.352, 0.415, 23.727], [6.523, 2.49, 18.814], [8.51, 9.22, 19.668], [4.47, 0.418, 22.251], [0.797, 0.44, 17.36], [5.581, 9.167, 21.963], [7.203, 0.119, 19.142], [8.303, 5.668, 21.769], [8.386, 7.057, 15.25], [10.116, 8.496, 14.664], [6.109, 0.654, 16.44], [10.22, 0.117, 15.744], [8.208, 1.049, 15.828], [1.869, 5.066, 12.841], [7.961, 2.902, 14.73], [2.758, 8.72, 13.483], [5.184, 3.523, 15.99], [1.446, 5.638, 17.992], [5.327, 7.256, 17.899], [6.1, 3.231, 13.748], [7.274, 5.31, 13.305], [8.895, 7.603, 12.611], [1.483, 2.374, 17.673], [3.827, 9.215, 15.353], [9.196, 4.93, 14.594], [9.966, 9.3, 18.273], [3.12, 2.575, 15.77], [10.02, 4.485, 12.572], [3.998, 5.44, 17.989]]}, "structure_after_r2SCAN": {"cell_angstrom": [10.5, 10.5, 29.0], "elements": "Si Si O O Si O Si O O O O O Si O O O Si O O O O Si O O Si O O O O O Si O O O O O O Si O O Si O O O Si O O O O O O Si O Si O O O Si O Si Si O Si Si Si Si Si O Si O Si O O O O Hf O Hf O O Hf O O Hf Hf Hf O Hf Hf O Hf O O O O O O O O Hf Hf O O O Hf Hf O Hf O O O O O Hf O O Hf Hf O O O Hf O O O O O Hf O O O Hf Hf O O O O Hf Hf Hf O O O O Gd O O Gd Gd O O O O Gd Gd O O O Gd Gd O Gd O O", "tags": "11101100101010010100111100111001100011101110011100100000011110100000011022212222111112112111122221212221221222112112221111211121112221221121212111111111111111111111", "positions_angstrom": [[9.51, 8.532, 11.24], [9.371, 3.655, 11.343], [9.61, 7.676, 9.896], [8.092, 8.083, 7.686], [0.139, 2.521, 8.956], [6.421, 8.121, 13.251], [3.524, 4.917, 7.711], [3.116, 3.634, 6.767], [2.5, 9.274, 10.517], [4.098, 6.416, 5.219], [5.867, 1.985, 11.956], [0.769, 2.7, 5.79], [1.922, 9.503, 12.002], [2.774, 8.664, 6.189], [2.64, 6.227, 7.352], [7.704, 1.434, 9.565], [5.498, 5.743, 5.852], [0.004, 3.629, 10.149], [1.29, 6.825, 5.264], [4.812, 10.078, 5.783], [4.299, 7.672, 9.58], [4.185, 6.084, 10.175], [3.472, 7.734, 15.825], [3.408, 1.888, 11.132], [6.309, 0.128, 5.977], [5.06, 5.32, 7.358], [6.027, 8.635, 15.758], [3.571, 6.031, 11.645], [3.307, 4.967, 9.306], [6.863, 2.955, 7.421], [2.055, 2.389, 6.746], [5.258, 2.06, 9.297], [8.012, 9.883, 14.396], [10.346, 6.828, 7.605], [1.585, 2.335, 8.304], [8.13, 5.674, 8.699], [1.512, 0.56, 12.255], [8.899, 0.973, 10.518], [4.912, 10.265, 10.492], [6.619, 6.899, 5.795], [2.628, 1.711, 12.539], [10.222, 1.081, 9.576], [7.162, 6.931, 10.837], [3.594, 10.123, 8.218], [2.75, 7.057, 5.958], [7.94, 4.282, 10.841], [5.619, 5.257, 10.01], [8.764, 9.953, 11.056], [6.418, 1.572, 5.218], [9.166, 7.465, 5.364], [9.051, 2.085, 11.708], [3.431, 10.082, 6.612], [10.021, 4.987, 5.853], [7.791, 7.989, 6.078], [2.642, 0.963, 6.248], [6.151, 4.342, 5.244], [6.517, 0.387, 7.562], [7.285, 7.031, 12.441], [0.432, 8.774, 11.99], [3.881, 9.293, 9.653], [4.938, 1.418, 10.776], [9.66, 3.036, 7.773], [7.198, 5.485, 10.045], [9.029, 7.041, 8.525], [10.364, 6.546, 5.994], [6.956, 3.012, 5.788], [6.589, 1.735, 8.448], [8.534, 3.008, 5.391], [9.867, 3.431, 6.199], [1.912, 3.038, 13.086], [7.187, 8.523, 14.679], [7.341, 9.453, 5.525], [5.708, 7.664, 23.271], [8.101, 9.413, 21.264], [2.901, 0.663, 23.219], [5.084, 4.108, 17.493], [5.379, 2.414, 21.46], [9.518, 0.66, 21.749], [5.708, 0.664, 23.272], [2.851, 9.415, 21.262], [0.048, 7.603, 17.887], [1.663, 0.47, 18.908], [8.98, 4.127, 19.466], [2.561, 2.408, 19.129], [-0.035, 4.122, 17.699], [6.852, 9.413, 22.849], [4.057, 7.573, 19.593], [8.109, 2.244, 19.11], [4.266, 7.664, 21.745], [9.374, 7.634, 19.671], [2.961, 9.444, 19.203], [9.281, 0.713, 19.746], [2.304, 0.426, 16.077], [5.379, 5.913, 21.459], [2.85, 2.415, 21.262], [0.459, 0.66, 23.275], [2.85, 5.917, 21.262], [2.752, 4.973, 14.636], [8.149, 4.165, 23.223], [7.932, 6.106, 19.099], [1.604, 5.911, 22.85], [5.708, 4.165, 23.273], [0.129, 9.412, 21.462], [9.215, 2.304, 17.45], [6.853, 5.913, 22.85], [1.604, 2.411, 22.849], [6.446, 5.501, 17.955], [6.853, 2.413, 22.85], [0.458, 4.162, 23.277], [2.899, 4.163, 23.218], [0.057, 4.308, 15.787], [3.839, 2.408, 17.556], [8.1, 2.415, 21.265], [2.022, 6.48, 15.663], [1.639, 7.883, 19.047], [2.9, 7.664, 23.221], [9.516, 7.661, 21.75], [4.267, 4.165, 21.745], [4.283, 9.61, 17.697], [4.095, 0.761, 19.67], [3.992, 4.155, 19.571], [2.667, 5.84, 19.142], [0.128, 5.912, 21.463], [9.251, 5.998, 17.635], [0.683, 6.608, 14.092], [7.04, 7.921, 18.761], [0.128, 2.412, 21.464], [5.284, 0.892, 17.775], [1.416, 4.14, 19.318], [3.619, 1.35, 13.801], [0.46, 7.661, 23.274], [1.605, 9.41, 22.848], [9.516, 4.161, 21.75], [0.75, 8.166, 16.154], [8.149, 7.664, 23.224], [8.15, 0.662, 23.222], [6.336, 2.726, 18.334], [8.309, 9.454, 19.172], [4.268, 0.665, 21.746], [0.628, 0.647, 17.028], [5.378, 9.414, 21.459], [7.091, 0.366, 18.501], [8.1, 5.916, 21.264], [8.381, 7.449, 15.051], [10.153, 8.84, 14.361], [5.814, 0.894, 15.934], [10.135, 0.455, 15.369], [8.082, 1.349, 15.48], [1.785, 5.202, 12.663], [7.882, 3.257, 14.481], [2.691, 8.998, 13.299], [5.006, 3.742, 15.557], [1.267, 5.893, 17.546], [5.172, 7.499, 17.438], [6.051, 3.595, 13.477], [7.132, 5.598, 13.156], [8.841, 7.671, 12.465], [1.317, 2.56, 17.376], [3.92, 9.774, 15.021], [9.142, 5.278, 14.446], [9.755, 9.512, 17.794], [2.796, 2.826, 15.33], [9.991, 4.574, 12.496], [3.758, 5.653, 17.462]]}, "run_times": ["melt and quench of 2 cells with the learned potential PET-MAD, 64 runs (164 atoms): 2,354 to 4,982 s each on 4 vCPUs (AMD EPYC, Intel Xeon).", "r²SCAN relaxation in VASP, 128 runs (164 atoms): 1,077 to 14,718 s each on 16 vCPUs (AMD EPYC, Intel Xeon).", "HSE06 single point in VASP, 4 runs (164 atoms): 1,086 to 1,858 s each on 16 vCPUs (AMD EPYC)."]}